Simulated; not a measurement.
{"material": "amorphous La₂O₃", "defect": "Mn in place of La", "method": "These results are calculated by density functional theory, in the hybrid HSE06 unless a key names another functional. The film is modelled by 6 periodic cells, with no surface, which were chosen from 9 for a low energy and a wide gap. First the learned potential PET-MAD-S 1.6 quenched them from the melt at about 400 K/ps, with springs to keep hot anions from pairing. r²SCAN then aged each by keeping whichever of over 100 local disturbances lowered it, and r²SCAN+rVV10 relaxed it to zero stress. Plain r²SCAN then relaxed its atoms once more. Each site is a random La atom of a cell. The film only relaxes about the defect, and isn't melted or annealed with it, so an impurity that was there during growth may be bonded otherwise. Our plane-wave PAW DFT code relaxed each charge at fixed volume and spin, first in r²SCAN (500 eV) from distorted starts and from the neighbouring charges' structures, and then in HSE06 (450 eV) from the best of those, at Γ. Spin–orbit coupling and zero-point motion are left out. Charged cells have Kumagai and Oba's correction, and vertical levels that of Gake et al., both in our own code, with the film's dielectric constants from perturbation theory in r²SCAN, at Γ in one to three of its cells.", "known_error": "In our tests, mostly on vacancies, H and main-group guests in oxides and nitrides, a site's thermodynamic level in HSE06 moved by 0.05 eV in VASP at the same structures (root mean square), by 0.2 in a cell four times as large, and by 0.2 with 60% more starts, which moved a mean of six sites by 0.1. Most hardly moved, and a few by 1 eV or more. Those starts moved HSE06's vertical levels by 0.4 eV, and formation energies in both HSE06 and r²SCAN by 0.2, apart from two sites in Si₃N₄. Where we compared them, HSE06's gaps of such cells lay from about 1.5 eV under measured ones (SiO₂ and AlN) to about 1 over (Nb₂O₅), so whether a level near an edge is in a real film's gap isn't settled.", "check_against_measurements": "In HSE06, eleven vertical levels in amorphous oxides were 0.9 eV from measured absorption, photoemission and detrapping energies (root mean square), which misses our bar of 0.6, though an absorption also has the attraction that these leave out. The error in a change was 1.2 eV, against 2.1 for predicting none. HSE06's thermodynamic levels in two silicate glasses failed against redox potentials in melts: under 80% of pairs were in order, and changes were worse than predicting none. A melt compensates each charge and these cells don't, and the errors follow the defect's charge, by about 1 eV for each unit.", "definitions": "A level is the Fermi level at which two relaxed charges are equal in energy, whatever barrier lies between them. A vertical level keeps the atoms of its first charge, and has no attraction between electron and hole. Each method's edges are its own highest filled and lowest empty levels of the same cell with nothing added. They can be tail states, and they and the film's own traps can lie on the miscoordinated atoms that a fast quench leaves. U is the level at which a charge gains an electron less that at which it loses one. It is given only at sites where every carrier is on or beside the defect, and the spin on the Mn changes in both steps with no bond between anions made or broken, so its mean needn't be the difference of the mean levels. A carrier counts as spread if under about half of it lies in a sphere of 15 atoms' volume. So small a cell can't hold a shallow, hydrogen-like state. A state with no unpaired electron is spin-restricted. Each method has its own state of each charge, which is the lowest that it found, except that one with a spread carrier has to be 0.7 eV lower to count, and one with a carrier trapped elsewhere 0.5 eV. Charges that weren't tried can be lower, as the film itself can trap further carriers. A bond is any contact within 0.45 Å of the covalent radii's sum that no third atom bridges at over 80°. Formation energies have the Fermi level at the method's own valence edge, and exchange atoms with δ-Mn and double hcp La. They leave out what the glass itself gained, where undoing the defect shows a gain. If the Mn held all the change, its formal valence would be the charge plus 3. An atom's spin or share is that in its Voronoi cell.", "charges_tried": ["+2", "+1", "0", "−1"], "site": "5 of 6", "place_angstrom": [7.2, 2.44, 3.92], "bonds_of_the_La_that_was_there_in_r2scan": "O at 2.38, O at 2.38, O at 2.39, O at 2.47, O at 2.48, O at 2.53 Å", "the_host_cells_atoms_by_number_of_bonds_in_r2scan": {"La": {"5": 8, "6": 17, "7": 15, "8": 2}, "O": {"3": 3, "4": 47, "5": 12, "6": 1}}, "structure_before_relaxing_made_from_the_r2scan_host": {"lattice_angstrom": [[12.421, 0.421, 0.186], [0.425, 12.312, 0.241], [0.185, 0.238, 12.143]], "positions_angstrom": {"La1": [4.16, 7.69, 5.84], "La2": [9.65, 11.9, 9.86], "La3": [10.95, 7.91, 4.19], "La4": [7.41, 8.99, 4.88], "La5": [1.46, 9.87, 4.12], "La6": [0.98, 8.54, 7.6], "La7": [1.62, 6.64, 2.17], "La8": [3.49, 9.17, 10.96], "La9": [10.35, 8.55, 9.67], "La10": [2.48, 11.75, 0.96], "La11": [3.89, 10.97, 7.68], "La12": [0.43, 1.17, 6.45], "La13": [2.88, 1.97, 9.9], "La14": [11.09, 0.85, 3.43], "La15": [5.96, 11.67, 10.76], "La16": [8.38, 11.49, 2.75], "La17": [4.83, 6.02, 12.04], "La18": [8.47, 5.75, 6.68], "La19": [6.52, 2.39, 9.13], "La20": [6.88, 8.6, 8.55], "La21": [10.77, 6.17, 0.32], "La22": [4.8, 8.68, 2.32], "La23": [4.47, 5.54, 8.35], "La24": [11.04, 4.44, 4.1], "La25": [4.81, 12.5, 3.65], "La26": [1.34, 4.95, 6.2], "La27": [11.62, 10.38, 1.04], "La28": [1.58, 5.58, 10.2], "La29": [1.01, 11.6, 9.94], "La30": [7.65, 8.65, 12.23], "La31": [7.83, 6.08, 2.73], "La32": [10.48, 10.85, 6.29], "La33": [9.29, 2.31, 6.63], "La34": [1.57, 3.12, 1.08], "La35": [8.09, 5.39, 10.48], "La36": [11.13, 4.41, 8.86], "La37": [4.08, 2.4, 6.28], "La38": [5.24, 2.47, 0.69], "La39": [7.07, 12.0, 6.69], "La40": [11.02, 2.14, 12.18], "La41": [4.62, 4.96, 3.65], "O42": [3.0, 7.71, 3.79], "O43": [6.21, 4.19, 10.94], "O44": [0.93, 1.55, 11.61], "O45": [8.65, 6.51, 12.48], "O46": [6.22, 6.57, 7.38], "O47": [10.91, 5.13, 6.61], "O48": [0.17, 11.58, 5.33], "O49": [8.94, 6.93, 8.77], "O50": [10.26, 6.12, 2.58], "O51": [5.58, 9.43, 6.55], "O52": [8.47, 3.92, 8.38], "O53": [4.4, 3.28, 8.46], "O54": [2.92, 3.92, 11.28], "O55": [3.86, 4.99, 5.91], "O56": [12.84, 6.0, 4.26], "O57": [6.54, 7.21, 10.6], "O58": [2.16, 9.82, 9.03], "O59": [6.74, 2.1, 6.32], "O60": [6.37, 0.97, 2.03], "O61": [1.81, 2.81, 5.64], "O62": [5.86, 7.16, 4.21], "O63": [1.36, 10.24, 11.85], "O64": [5.23, 9.75, 0.22], "O65": [5.13, 9.86, 9.39], "O66": [8.86, 0.67, 4.42], "O67": [4.46, 12.48, 5.9], "O68": [12.52, 8.84, 2.68], "O69": [11.47, 10.37, 8.65], "O70": [3.43, 11.86, 10.85], "O71": [0.65, 5.27, 0.39], "O72": [5.96, 6.87, 1.39], "O73": [3.56, 6.82, 10.21], "O74": [2.58, 9.47, 6.21], "O75": [9.76, 10.01, 4.17], "O76": [1.96, 0.55, 8.1], "O77": [4.83, 2.62, 4.08], "O78": [1.05, 4.01, 8.54], "O79": [11.15, 2.11, 8.19], "O80": [6.52, 4.14, 2.39], "O81": [6.75, 11.35, 4.43], "O82": [8.04, 13.15, 10.68], "O83": [10.39, 4.28, 11.19], "O84": [0.61, 11.32, 2.32], "O85": [4.95, 1.61, 10.93], "O86": [12.11, 9.07, 5.85], "O87": [11.63, 2.87, 2.13], "O88": [8.2, 9.97, 10.22], "O89": [8.64, 4.17, 4.69], "O90": [7.45, 9.22, 2.36], "O91": [10.29, 12.47, 1.75], "O92": [10.29, 8.6, -0.15], "O93": [3.28, 4.7, 1.86], "O94": [2.38, 6.64, 7.57], "O95": [11.16, 2.42, 5.19], "O96": [3.21, 1.4, 1.52], "O97": [11.44, 12.35, 11.29], "O98": [5.79, 12.6, 8.54], "O99": [9.22, 12.53, 7.67], "O100": [3.27, 7.61, 0.82], "O101": [3.46, 10.71, 2.91], "O102": [8.82, 7.14, 4.86], "O103": [11.84, 6.82, 9.96], "O104": [8.43, 9.8, 6.94], "Mn105": [7.2, 2.44, 3.92]}}, "gap_in_hse06_ev": 4.7, "gap_in_r2scan_ev": 3.69, "levels": [{"charges": "+2/+1", "above_valence_edge_in_hse06_ev": 1.18, "below_conduction_edge_in_hse06_ev": 3.52, "above_valence_edge_in_r2scan_ev": 0.92}, {"charges": "+1/0", "above_valence_edge_in_hse06_ev": 1.21, "below_conduction_edge_in_hse06_ev": 3.49, "above_valence_edge_in_r2scan_ev": 1.06}, {"charges": "0/−1", "above_valence_edge_in_hse06_ev": 2.95, "below_conduction_edge_in_hse06_ev": 1.74, "above_valence_edge_in_r2scan_ev": 2.43}], "vertical_levels": [{"from_charge": "+2", "to_charge": "+1", "above_valence_edge_in_hse06_ev": 3.1, "below_conduction_edge_in_hse06_ev": 1.6}, {"from_charge": "+1", "to_charge": "0", "above_valence_edge_in_hse06_ev": 4.04, "below_conduction_edge_in_hse06_ev": 0.65}, {"from_charge": "0", "to_charge": "−1", "above_valence_edge_in_hse06_ev": 4.16, "below_conduction_edge_in_hse06_ev": 0.54}, {"from_charge": "−1", "to_charge": "0", "above_valence_edge_in_hse06_ev": 0.79, "below_conduction_edge_in_hse06_ev": 3.91}], "u_by_charge_in_hse06_ev": {"+1": 0.03, "0": 1.75}, "states_in_hse06": [{"charge": "+2", "unpaired_electrons": 2, "carriers": "on or beside the defect", "lowest_of_the_charges_tried_at_fermi_levels": "below 1.18 eV", "formation_energy_in_r2scan_ev": 1.93, "correction_included_in_hse06_ev": -0.08, "bonds_of_the_added_Mn": "O at 1.65, O at 1.68, O at 1.72, O at 1.73 Å", "atoms_with_most_spin": [{"atom": "Mn105", "spin": 1.82}], "other_minima": [{"uncorrected_energy_over_this_in_hse06_ev": 0.16, "unpaired_electrons": 2}, {"uncorrected_energy_over_this_in_hse06_ev": 0.62, "unpaired_electrons": 2, "carriers": "some trapped elsewhere in the film"}], "unpaired_electrons_tried_in_either_method": [0, 2, 4], "starts": {"HSE06": 3, "r²SCAN": 16}, "largest_force_ev_per_angstrom": 0.035, "relaxed_positions_of_atoms_that_moved_over_0.15_angstrom": {"La1": [4.29, 7.82, 5.88], "La4": [7.52, 9.12, 4.92], "La12": [0.32, 1.29, 6.45], "La16": [8.25, 11.48, 2.51], "La17": [4.71, 5.92, 12.04], "La18": [8.28, 5.9, 6.75], "La25": [4.87, 12.37, 3.6], "La26": [1.58, 4.96, 6.11], "La31": [7.9, 6.22, 2.76], "La32": [10.58, 10.77, 6.41], "La33": [9.1, 2.51, 6.62], "La36": [11.01, 4.54, 8.79], "La37": [4.27, 2.52, 6.16], "La38": [5.27, 2.3, 0.68], "La41": [4.72, 5.25, 3.6], "O42": [3.24, 7.23, 3.78], "O46": [6.06, 6.74, 7.43], "O47": [10.38, 4.88, 6.45], "O51": [5.68, 9.6, 6.58], "O52": [8.26, 4.05, 8.43], "O53": [4.26, 3.24, 8.38], "O55": [3.99, 4.93, 5.82], "O59": [6.66, 2.11, 6.7], "O60": [6.0, 0.33, 1.49], "O62": [5.99, 7.34, 4.29], "O64": [5.31, 9.59, 0.2], "O66": [8.2, 1.64, 3.84], "O67": [4.65, 12.59, 5.88], "O72": [5.78, 6.45, 1.69], "O75": [9.81, 10.2, 4.22], "O76": [1.79, 0.5, 8.11], "O77": [5.52, 2.71, 3.9], "O78": [0.88, 4.23, 8.33], "O79": [11.02, 2.3, 8.12], "O80": [7.2, 3.66, 2.14], "O81": [6.88, 11.38, 4.34], "O89": [7.8, 4.28, 4.59], "O90": [7.52, 9.06, 2.31], "O94": [2.59, 6.7, 7.44], "O95": [10.94, 2.38, 5.11], "O99": [9.34, 12.57, 7.42], "Mn105": [7.21, 2.96, 3.66]}}, {"charge": "+1", "unpaired_electrons": 3, "carriers": "on or beside the defect", "lowest_of_the_charges_tried_at_fermi_levels": "above 1.18 eV and below 1.21 eV", "formation_energy_in_r2scan_ev": 2.85, "correction_included_in_hse06_ev": -0.08, "bonds_of_the_added_Mn": "O at 1.86, O at 1.90, O at 1.92, O at 1.93, O at 1.94, O at 1.98 Å", "atoms_with_most_spin": [{"atom": "Mn105", "spin": 2.89}], "other_minima": [{"uncorrected_energy_over_this_in_hse06_ev": 0.06, "unpaired_electrons": 3}], "unpaired_electrons_tried_in_either_method": [1, 3], "starts": {"HSE06": 2, "r²SCAN": 14}, "largest_force_ev_per_angstrom": 0.036, "relaxed_positions_of_atoms_that_moved_over_0.15_angstrom": {"La1": [4.24, 7.7, 6.02], "La2": [9.68, 12.19, 9.51], "La3": [10.95, 7.77, 4.14], "La4": [7.55, 9.04, 5.0], "La5": [1.56, 9.72, 4.17], "La8": [3.27, 9.17, 10.91], "La9": [10.3, 8.69, 9.63], "La13": [3.07, 1.73, 9.86], "La14": [11.4, 0.78, 3.41], "La15": [6.12, 11.61, 10.92], "La16": [8.46, 12.31, 3.15], "La17": [5.01, 6.3, 12.19], "La18": [8.05, 5.68, 6.6], "La22": [4.89, 8.87, 2.49], "La23": [4.52, 5.42, 8.74], "La24": [11.2, 4.29, 3.92], "La28": [1.39, 5.54, 9.98], "La29": [0.83, 11.65, 9.96], "La30": [7.85, 8.67, 12.23], "La31": [7.92, 5.76, 2.71], "La32": [10.64, 10.71, 6.17], "La33": [8.89, 2.32, 5.75], "La34": [1.53, 3.14, 0.87], "La36": [10.74, 3.89, 8.55], "La37": [4.1, 2.5, 6.1], "La38": [5.03, 2.65, 0.71], "La39": [6.92, 11.96, 6.67], "La41": [4.69, 5.18, 3.69], "O43": [5.96, 4.5, 10.77], "O44": [0.78, 1.29, 11.53], "O45": [8.67, 6.32, 12.49], "O46": [5.99, 6.67, 7.58], "O47": [10.04, 4.54, 6.2], "O48": [0.38, 11.49, 5.34], "O50": [10.28, 5.94, 2.53], "O51": [5.68, 9.56, 6.69], "O52": [8.15, 4.04, 8.41], "O53": [4.43, 3.16, 8.34], "O54": [2.61, 3.7, 10.96], "O57": [6.65, 7.39, 10.73], "O59": [6.74, 1.43, 4.88], "O60": [6.29, 1.39, 2.22], "O61": [1.87, 2.74, 5.8], "O62": [5.84, 7.45, 4.37], "O64": [6.05, 9.98, 0.69], "O65": [5.07, 9.82, 9.57], "O66": [8.52, 2.66, 3.34], "O68": [12.46, 8.63, 2.58], "O70": [3.61, 11.71, 11.08], "O72": [6.27, 7.13, 1.63], "O73": [3.48, 6.72, 10.43], "O75": [9.84, 12.55, 4.99], "O77": [4.76, 2.83, 3.86], "O78": [0.44, 4.26, 8.17], "O79": [11.15, 1.61, 8.39], "O80": [6.36, 4.1, 2.18], "O81": [6.65, 10.91, 3.9], "O83": [10.43, 4.3, 10.9], "O84": [0.63, 11.07, 2.38], "O85": [5.09, 1.61, 10.99], "O86": [12.17, 8.92, 5.81], "O87": [11.83, 2.82, 2.04], "O89": [6.98, 4.25, 4.78], "O90": [9.68, 9.74, 4.13], "O91": [10.41, 12.46, 1.85], "O92": [10.18, 8.48, -0.09], "O93": [3.4, 4.77, 1.68], "O94": [2.42, 6.53, 7.75], "O95": [11.3, 2.35, 5.13], "O97": [11.24, 12.29, 11.29], "O99": [8.48, 13.32, 7.78], "O100": [3.45, 7.86, 0.91], "O102": [8.75, 6.99, 4.74], "O103": [12.28, 7.61, 9.76], "O104": [8.49, 10.08, 6.99], "Mn105": [6.68, 2.8, 3.56]}}, {"charge": "0", "unpaired_electrons": 4, "carriers": "on or beside the defect", "lowest_of_the_charges_tried_at_fermi_levels": "above 1.21 eV and below 2.95 eV", "formation_energy_in_r2scan_ev": 3.91, "bonds_of_the_added_Mn": "O at 1.87, O at 1.90, O at 1.90, O at 1.90 Å", "atoms_with_most_spin": [{"atom": "Mn105", "spin": 3.78}], "other_minima": [{"uncorrected_energy_over_this_in_hse06_ev": 0.51, "unpaired_electrons": 4}, {"uncorrected_energy_over_this_in_hse06_ev": 1.11, "unpaired_electrons": 4}], "unpaired_electrons_tried_in_either_method": [0, 2, 4], "starts": {"HSE06": 3, "r²SCAN": 14}, "largest_force_ev_per_angstrom": 0.022, "relaxed_positions_of_atoms_that_moved_over_0.15_angstrom": {"La16": [8.5, 11.68, 2.94], "La17": [4.69, 5.91, 11.98], "La38": [5.35, 2.35, 0.81], "O43": [6.29, 4.12, 11.11], "O59": [6.79, 2.13, 6.08], "O60": [6.25, 0.61, 1.84], "O66": [9.13, 0.4, 4.56], "O72": [5.68, 6.43, 1.62], "O75": [9.67, 9.88, 4.17], "O77": [5.05, 2.64, 4.1], "O80": [6.72, 4.07, 2.86], "O89": [8.48, 3.96, 4.89], "O90": [7.36, 8.78, 2.36], "Mn105": [6.88, 3.05, 4.42]}}, {"charge": "−1", "unpaired_electrons": 5, "carriers": "on or beside the defect", "lowest_of_the_charges_tried_at_fermi_levels": "above 2.95 eV", "formation_energy_in_r2scan_ev": 6.34, "correction_included_in_hse06_ev": 0.19, "bonds_of_the_added_Mn": "O at 2.08, O at 2.12, O at 2.15, O at 2.17 Å", "atoms_with_most_spin": [{"atom": "Mn105", "spin": 4.64}], "other_minima": [{"uncorrected_energy_over_this_in_hse06_ev": 0.35, "unpaired_electrons": 3}], "unpaired_electrons_tried_in_either_method": [1, 3, 5], "starts": {"HSE06": 2, "r²SCAN": 14}, "largest_force_ev_per_angstrom": 0.019, "relaxed_positions_of_atoms_that_moved_over_0.15_angstrom": {"La16": [8.3, 11.66, 2.73], "La33": [9.15, 2.39, 6.53], "La41": [4.78, 4.86, 3.62], "O59": [6.72, 2.12, 6.66], "O60": [6.1, 0.59, 1.68], "O66": [8.56, 1.08, 4.14], "O77": [5.11, 2.56, 4.09], "O80": [6.66, 4.02, 2.36], "O99": [9.34, 12.51, 7.51], "Mn105": [7.26, 2.68, 3.88]}}]}